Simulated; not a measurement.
{"formula": "BaLa2TiN4", "space_group": "Cmcm", "property": "electronic permittivity and Born charges", "method": {"name": "HSE06 perturbation theory, with the ions held, on the structure from r²SCAN", "program": "dft", "known_error": "In our tests of HSE06 on 19 crystals without moments, the electronic permittivity was typically 2% from the measured one, and at worst 35% too low."}, "notes": ["The indices and the reflectance, at normal incidence, hold well below the gap and above the vibrations, and the polarisability is by Clausius and Mossotti's relation. A single permittivity is a mean over directions, and the single index and the reflectance follow from the mean electronic permittivity. The principal indices are listed lowest first, and the birefringence is their spread.", "Tensors have x along a and y in the plane of a and b, and a Born tensor is that of the atom at its site's listed position, with a row for each direction of the field. An element's sites are numbered in the structure's order.", "The remaining notes are on the crystal's structure and ground state.", "The gap in r²SCAN is typically 20 to 30% too narrow, by our tests."], "caution": "Some of these results are doubtful; see the notes after them.", "values": {"electronic_permittivity": 6.68, "refractive_index": 2.58, "principal_refractive_indices": [2.536, 2.588, 2.629], "birefringence": 0.092, "reflectance_below_the_gap": 0.195, "electronic_polarisability_Å3_per_formula_unit": 22.9, "electronic_permittivity_tensor": [[6.7, 0, 0], [0, 6.43, 0], [0, 0, 6.91]], "born_charges_e": [{"site": "Ba", "mean": 2.45, "tensor": [[2.32, 0, 0], [0, 3.02, 0], [0, 0, 2.03]]}, {"site": "La", "mean": 4.14, "tensor": [[4.19, 0, 0], [0, 4.0, -0.14], [0, -0.26, 4.23]]}, {"site": "Ti", "mean": 3.65, "tensor": [[4.2, 0, 0], [0, 2.26, 0], [0, 0, 4.5]]}, {"site": "N1", "mean": -3.95, "tensor": [[-4.8, 0, 0], [0, -4.41, 0.69], [0, 0.9, -2.63]]}, {"site": "N2", "mean": -3.53, "tensor": [[-4.94, 0, 0], [0, -2.56, 0], [0, 0, -3.08]]}, {"site": "N3", "mean": -3.46, "tensor": [[-2.58, 0, 0], [0, -3.15, 0.78], [0, 1.25, -4.64]]}]}, "structure": {"cell": {"a": 3.668, "b": 12.77, "c": 12.498}, "sites": [["Ba", "4c", 0, 0.1021, 0.25], ["La", "8f", 0, 0.3705, 0.0391], ["Ti", "4c", 0, 0.8266, 0.25], ["N", "4a", 0, 0, 0], ["N", "4c", 0, 0.3981, 0.25], ["N", "8f", 0, 0.2582, 0.6278]], "relaxed_in": "r²SCAN", "starting_structure": "a calculated one from the Alexandria database"}, "ground_state": {"method": "r²SCAN", "program": "dft", "energy_above_hull_meV_per_atom": 35, "magnetic_order": "none"}, "notes_on_the_results": {"notes": ["Where the gap without exact exchange is narrow or closed, as it is here, HSE06's electronic permittivity can be far off.", "The structure's stability wasn't tested in HSE06. In r²SCAN a vibration at Γ is imaginary, at 57i cm⁻¹."]}, "run_times": {"this_property": ["HSE06 single point (16 atoms, 40 k-points): 23 s on 16 vCPUs (AMD EPYC).", "HSE06 DFPT permittivity and Born charges with their ground state (16 atoms, 40 k-points, further k-points of its own for the field's response): 86 s on 32 vCPUs (AMD EPYC).", "Together these used 52 vCPU-minutes."]}}